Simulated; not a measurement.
{"material": "amorphous B₁O₀.₃₃N₀.₇₈ on Ge", "family": "amorphous insulators on silicon, germanium and other cubic channels", "design": {"channel": "Ge", "host": "B", "guest": null, "share": 0.5, "nitrogen": 0.7}, "what": "one periodic stack of amorphous B₁O₀.₃₃N₀.₇₈ and Ge(001), with two interfaces", "formula": "B89Ge88N77O34", "method": "A stack is periodic, with two abrupt interfaces on Ge(001), and has no native oxide, interlayer, hydrogen or fixed charge. The insulator has just enough extra anions to take the electrons of the faces' cut bonds. The insulator was melted and quenched between the faces by the learned potential PET-MAD, with every mass set to 25 u, under restraints that keep the channel whole, its back bonds free of anions, the anions apart and the film unpolarised. Then r²SCAN relaxed it for up to about eight steps at one k-point, with the channel's inner planes held, and lined up the two sides by the potentials at their atoms. The insulator's edges are medians over 6 cells of the glass alone, which PET-MAD quenched and r²SCAN relaxed. They are from PBE0 with 1/ε∞ of exact exchange, in one snapshot of PET-MAD's zero-point and 300 K vibrations. The channel's edges are HSE06's at r²SCAN's lattice, with the valence edge raised as spin–orbit coupling raises r²SCAN's. The code is our DFT code, but for the channel's lattice and spin–orbit shift and the glass's ε∞, which are VASP's.", "check_against_measurements": {"summary": "This method failed its check, against internal photoemission from one group on 12 channels and photoemission from seven groups on silicon. Between channels, a change in the insulator's conduction edge over the channel's valence edge was 0.68 eV off (root mean square), where 0.5 was allowed and predicting no change gives 0.70. A change of insulator was 0.69 eV off for electrons, against 0.64, and 0.87 for holes, against 0.92. Without silica, both were about twice as far off as predicting no change. Against internal photoemission, the conduction edges of insulators other than silica lay 0.5 eV too low on silicon, on average, and 0.5 eV too high on germanium. Barriers for holes were 0.7 eV too high on average, and Al₂O₃'s and HfO₂'s on silicon 0.9 to 2.3 eV too high. Nine of the alloy channels weren't compared, SiGe among them. The channel's gap, which the barrier for electrons subtracts, is unchecked, as are the density, the permittivity and the bonds.", "properties": {}}, "caveats": ["The potential feels no long-range field, and it sets where the ions near the interface end up, and so the interface's dipole. Melting eight pairs again in r²SCAN moved their mean barriers by up to 0.7 eV, and the standard errors leave that out.", "A stack has a gap if r²SCAN gives it over 0.3 eV at its one k-point. The others are averaged in, and the mean is unsound if they are the majority.", "By our own rule, a cell is partly crystallised if its cations' strongest Bragg peak is over half a perfect crystal's. Glassy ones have 0.15 to 0.4 of it, and some lie between.", "The hybrid's gaps of these glasses can miss those of real films by about 2 eV either way. Silica's is 9.9 eV against a measured 8.9 (Afanas'ev and Stesmans, 2000)."], "this_stack": {"electron_barrier_ev": null, "hole_barrier_ev": null, "r2scan_gap_at_one_k_point_ev": 0.019}, "mean_of_all_stacks": {"electron_barrier_ev": null, "hole_barrier_ev": null, "percent_with_a_gap": 0.0}, "partly_crystallised": false, "strongest_bragg_peak_of_the_cations": 0.134, "mean_atom_of_the_channel_faces": {"bonds_to_insulator_anions": 1.5, "bonds_to_insulator_cations": 0.125, "bonds_along_the_face": 0.25, "share_with_under_four_bonds": 0.25}, "largest_force_left_ev_angstrom": 0.071, "quench_ps": 13.8, "structure_from_learned_potential": {"lattice_angstrom": [[11.361, 0.0, 0.0], [0.0, 11.361, 0.0], [0.0, 0.0, 35.48]], "sites_fractional": [["Ge", 0.0143, 0.0166, 0.4128], ["Ge", 0.288, 0.2741, 0.3877], ["Ge", 0.007, 0.486, 0.3977], ["Ge", 0.2881, 0.8339, 0.3959], ["Ge", 0.4704, 0.9573, 0.3904], ["Ge", 0.7848, 0.296, 0.3948], ["Ge", 0.4898, 0.5027, 0.3915], ["Ge", 0.7296, 0.7272, 0.4169], ["Ge", 0.1304, 0.3749, 0.3537], ["Ge", 0.3894, 0.1184, 0.3554], ["Ge", 0.1137, 0.8939, 0.3613], ["Ge", 0.3625, 0.6457, 0.3601], ["Ge", 0.6322, 0.387, 0.3565], ["Ge", 0.8873, 0.1273, 0.3651], ["Ge", 0.6424, 0.8595, 0.3629], ["Ge", 0.8748, 0.6349, 0.3664], ["Ge", 0.9997, 0.2479, 0.3193], ["Ge", 0.2467, 0.0033, 0.319], ["Ge", 0.0001, 0.7519, 0.3226], ["Ge", 0.2522, 0.5093, 0.3189], ["Ge", 0.5091, 0.2538, 0.319], ["Ge", 0.7546, 0.0028, 0.3236], ["Ge", 0.5033, 0.7538, 0.3206], ["Ge", 0.7627, 0.5123, 0.32], ["Ge", 0.125, 0.125, 0.2802], ["Ge", 0.375, 0.375, 0.2802], ["Ge", 0.125, 0.625, 0.2802], ["Ge", 0.375, 0.875, 0.2802], ["Ge", 0.625, 0.125, 0.2802], ["Ge", 0.875, 0.375, 0.2802], ["Ge", 0.625, 0.625, 0.2802], ["Ge", 0.875, 0.875, 0.2802], ["Ge", 0.0, 0.0, 0.2402], ["Ge", 0.25, 0.25, 0.2402], ["Ge", 0.0, 0.5, 0.2402], ["Ge", 0.25, 0.75, 0.2402], ["Ge", 0.5, 0.0, 0.2402], ["Ge", 0.75, 0.25, 0.2402], ["Ge", 0.5, 0.5, 0.2402], ["Ge", 0.75, 0.75, 0.2402], ["Ge", 0.125, 0.375, 0.2001], ["Ge", 0.375, 0.125, 0.2001], ["Ge", 0.125, 0.875, 0.2001], ["Ge", 0.375, 0.625, 0.2001], ["Ge", 0.625, 0.375, 0.2001], ["Ge", 0.875, 0.125, 0.2001], ["Ge", 0.625, 0.875, 0.2001], ["Ge", 0.875, 0.625, 0.2001], ["Ge", 0.0, 0.25, 0.1601], ["Ge", 0.25, 0.0, 0.1601], ["Ge", 0.0, 0.75, 0.1601], ["Ge", 0.25, 0.5, 0.1601], ["Ge", 0.5, 0.25, 0.1601], ["Ge", 0.75, 0.0, 0.1601], ["Ge", 0.5, 0.75, 0.1601], ["Ge", 0.75, 0.5, 0.1601], ["Ge", 0.125, 0.125, 0.1201], ["Ge", 0.375, 0.375, 0.1201], ["Ge", 0.125, 0.625, 0.1201], ["Ge", 0.375, 0.875, 0.1201], ["Ge", 0.625, 0.125, 0.1201], ["Ge", 0.875, 0.375, 0.1201], ["Ge", 0.625, 0.625, 0.1201], ["Ge", 0.875, 0.875, 0.1201], ["Ge", 0.0055, 0.9957, 0.0817], ["Ge", 0.2598, 0.2414, 0.0836], ["Ge", 0.0019, 0.5007, 0.0796], ["Ge", 0.2495, 0.7499, 0.0791], ["Ge", 0.5108, 0.9909, 0.078], ["Ge", 0.7549, 0.2429, 0.0791], ["Ge", 0.5037, 0.4959, 0.0784], ["Ge", 0.751, 0.7497, 0.0814], ["Ge", 0.1379, 0.3668, 0.0468], ["Ge", 0.3727, 0.1121, 0.042], ["Ge", 0.1145, 0.8655, 0.0393], ["Ge", 0.3688, 0.6194, 0.039], ["Ge", 0.6421, 0.3731, 0.0375], ["Ge", 0.8797, 0.1101, 0.041], ["Ge", 0.6434, 0.87, 0.0359], ["Ge", 0.8905, 0.6468, 0.0412], ["Ge", 0.0358, 0.2212, 0.0094], ["Ge", 0.2345, 0.0027, 0.0017], ["Ge", 0.9792, 0.7763, 0.9897], ["Ge", 0.2427, 0.4819, 0.999], ["Ge", 0.464, 0.2782, 0.0093], ["Ge", 0.8237, 0.943, 0.9991], ["Ge", 0.5348, 0.7078, 0.003], ["Ge", 0.7739, 0.5196, 0.0001], ["B", 0.4263, 0.8717, 0.8797], ["B", 0.5911, 0.5683, 0.9432], ["N", 0.185, 0.7258, 0.7593], ["B", 0.7695, 0.1981, 0.675], ["B", 0.9058, 0.9903, 0.4804], ["B", 0.2208, 0.6718, 0.9121], ["B", 0.8818, 0.7798, 0.6409], ["B", 0.2164, 0.7974, 0.7308], ["N", 0.2603, 0.5279, 0.7867], ["O", 0.6547, 0.5939, 0.7489], ["N", 0.1077, 0.3582, 0.8462], ["N", 0.7666, 0.7239, 0.6419], ["N", 0.5367, 0.4584, 0.9302], ["O", 0.7193, 0.2972, 0.5658], ["N", 0.8523, 0.5041, 0.7441], ["N", 0.3953, 0.4123, 0.8598], ["N", 0.4442, 0.2518, 0.7016], ["N", 0.4658, 0.1145, 0.6456], ["N", 0.7973, 0.691, 0.7096], ["B", 0.2717, 0.412, 0.7757], ["O", 0.2048, 0.9151, 0.5604], ["B", 0.1869, 0.0267, 0.6421], ["N", 0.431, 0.601, 0.8526], ["N", 0.2914, 0.4681, 0.4713], ["B", 0.4921, 0.4881, 0.8383], ["N", 0.7708, 0.6785, 0.574], ["N", 0.5659, 0.6937, 0.8045], ["O", 0.4604, 0.435, 0.5125], ["B", 0.4995, 0.3952, 0.7671], ["O", 0.2091, 0.0807, 0.9195], ["O", 0.9502, 0.3747, 0.6152], ["B", 0.1351, 0.827, 0.8692], ["B", 0.5848, 0.664, 0.7221], ["N", 0.669, 0.0969, 0.6711], ["N", 0.636, 0.1843, 0.6065], ["N", 0.9678, 0.4292, 0.7957], ["B", 0.2611, 0.9082, 0.692], ["N", 0.1464, 0.0758, 0.4367], ["O", 0.6671, 0.4121, 0.4948], ["O", 0.8229, 0.1041, 0.5751], ["B", 0.0577, 0.3862, 0.7694], ["O", 0.264, 0.725, 0.9456], ["B", 0.7871, 0.9259, 0.7495], ["N", 0.0088, 0.9944, 0.5751], ["B", 0.6271, 0.995, 0.6965], ["B", 0.3427, 0.8081, 0.9561], ["N", 0.5429, 0.3986, 0.5974], ["O", 0.0931, 0.4972, 0.4945], ["B", 0.1686, 0.5011, 0.4649], ["B", 0.1812, 0.2987, 0.82], ["O", 0.8998, 0.4329, 0.6795], ["N", 0.7113, 0.9393, 0.8576], ["B", 0.574, 0.4044, 0.8942], ["B", 0.0018, 0.4416, 0.9673], ["O", 0.706, 0.9512, 0.7205], ["N", 0.1431, 0.9256, 0.8486], ["N", 0.8276, 0.5201, 0.5269], ["N", 0.2221, 0.0083, 0.4989], ["B", 0.7879, 0.4244, 0.503], ["N", 0.3305, 0.9422, 0.8894], ["B", 0.936, 0.2104, 0.9134], ["B", 0.1284, 0.0068, 0.5636], ["B", 0.9287, 0.3286, 0.4541], ["B", 0.54, 0.7605, 0.9273], ["B", 0.2596, 0.4101, 0.5797], ["B", 0.5353, 0.7827, 0.7771], ["B", 0.6183, 0.3033, 0.5906], ["B", 0.1481, 0.2633, 0.6369], ["B", 0.5821, 0.5154, 0.5854], ["O", 0.2369, 0.3004, 0.7087], ["B", 0.1874, 0.121, 0.5145], ["N", 0.6057, 0.6373, 0.6828], ["B", 0.3129, 0.3792, 0.4423], ["B", 0.1769, 0.1928, 0.5873], ["B", 0.4212, 0.0184, 0.6674], ["B", 0.2581, 0.9625, 0.8532], ["N", 0.6059, 0.4639, 0.8604], ["B", 0.5795, 0.4596, 0.5178], ["O", 0.1919, 0.3465, 0.9105], ["N", 0.2592, 0.8725, 0.446], ["N", 0.2641, 0.5483, 0.9041], ["B", 0.4326, 0.4168, 0.6242], ["O", 0.8146, 0.0115, 0.9529], ["B", 0.1001, 0.3362, 0.8861], ["B", 0.327, 0.8064, 0.4742], ["N", 0.3058, 0.933, 0.9602], ["N", 0.3347, 0.8455, 0.7172], ["N", 0.0864, 0.9404, 0.6395], ["N", 0.9746, 0.6608, 0.5525], ["O", 0.8857, 0.8626, 0.7392], ["B", 0.3501, 0.526, 0.8736], ["O", 0.9793, 0.3265, 0.9769], ["O", 0.1574, 0.214, 0.4937], ["B", 0.122, 0.3336, 0.7031], ["O", 0.8685, 0.3471, 0.4868], ["B", 0.2853, 0.988, 0.9241], ["B", 0.7392, 0.2727, 0.8914], ["B", 0.378, 0.2958, 0.8481], ["N", 0.2372, 0.2794, 0.4358], ["B", 0.3616, 0.1328, 0.8296], ["N", 0.5316, 0.7641, 0.7365], ["B", 0.4271, 0.2285, 0.6617], ["O", 0.6027, 0.6616, 0.9185], ["O", 0.3404, 0.4653, 0.5994], ["B", 0.2234, 0.6305, 0.7758], ["B", 0.0593, 0.8688, 0.6733], ["B", 0.9454, 0.5442, 0.5438], ["N", 0.6082, 0.2743, 0.8975], ["N", 0.1607, 0.3257, 0.5969], ["N", 0.9455, 0.809, 0.6751], ["N", 0.6056, 0.6017, 0.6143], ["O", 0.8682, 0.2301, 0.66], ["B", 0.1964, 0.4622, 0.9245], ["N", 0.8852, 0.3956, 0.4197], ["B", 0.931, 0.4448, 0.7163], ["N", 0.1283, 0.4877, 0.9596], ["B", 0.3389, 0.4472, 0.5094], ["B", 0.4759, 0.7026, 0.8348], ["N", 0.426, 0.8196, 0.8427], ["N", 0.1462, 0.7285, 0.8878], ["B", 0.8956, 0.7234, 0.5749], ["B", 0.9506, 0.3429, 0.6554], ["N", 0.5059, 0.9502, 0.6915], ["N", 0.0774, 0.3102, 0.6662], ["N", 0.4662, 0.769, 0.9599], ["B", 0.552, 0.5781, 0.651], ["N", 0.3932, 0.3878, 0.4102], ["B", 0.4195, 0.913, 0.8155], ["N", 0.1665, 0.333, 0.7816], ["B", 0.9036, 0.3956, 0.8778], ["B", 0.3502, 0.3045, 0.7236], ["N", 0.5919, 0.3453, 0.7454], ["B", 0.5893, 0.1285, 0.6386], ["N", 0.1744, 0.1255, 0.5548], ["B", 0.8513, 0.4781, 0.7848], ["O", 0.1237, 0.5298, 0.4298], ["N", 0.3822, 0.4043, 0.984], ["N", 0.0398, 0.3914, 0.7295], ["N", 0.6671, 0.2174, 0.6951], ["B", 0.1271, 0.4537, 0.5292], ["B", 0.7087, 0.6755, 0.6091], ["N", 0.9081, 0.9542, 0.444], ["N", 0.3246, 0.8152, 0.512], ["B", 0.2565, 0.9085, 0.5247], ["N", 0.7877, 0.3639, 0.8679], ["N", 0.1374, 0.1221, 0.9827], ["B", 0.2088, 0.9857, 0.4591], ["N", 0.2801, 0.2308, 0.8328], ["N", 0.0298, 0.4467, 0.5549], ["N", 0.5411, 0.8559, 0.9003], ["B", 0.8836, 0.786, 0.7096], ["B", 0.7406, 0.1852, 0.5817], ["B", 0.7173, 0.4474, 0.8439], ["B", 0.7738, 0.5942, 0.7345], ["N", 0.578, 0.6103, 0.4231], ["N", 0.8099, 0.1897, 0.9123], ["O", 0.0177, 0.2536, 0.4464], ["N", 0.7662, 0.9585, 0.7863], ["N", 0.2929, 0.9924, 0.6644], ["B", 0.4579, 0.8535, 0.7162], ["O", 0.9019, 0.5114, 0.9651], ["O", 0.9529, 0.4934, 0.8609], ["B", 0.7223, 0.685, 0.677], ["B", 0.5691, 0.1916, 0.9325], ["N", 0.9298, 0.8114, 0.6051], ["B", 0.633, 0.896, 0.8797], ["O", 0.3848, 0.3082, 0.6376], ["B", 0.0131, 0.433, 0.8331], ["O", 0.0111, 0.1291, 0.9272], ["O", 0.4865, 0.8945, 0.784], ["N", 0.634, 0.5894, 0.9813], ["N", 0.8962, 0.0243, 0.5152], ["O", 0.4642, 0.4991, 0.654], ["N", 0.3759, 0.3631, 0.7582], ["B", 0.7391, 0.585, 0.5478], ["N", 0.3423, 0.0115, 0.8229], ["O", 0.5109, 0.1085, 0.9073], ["B", 0.5265, 0.1833, 0.8778], ["B", 0.7434, 0.9495, 0.8213], ["B", 0.1193, 0.1139, 0.9427], ["B", 0.0369, 0.3844, 0.5895], ["N", 0.7464, 0.505, 0.808], ["N", 0.1482, 0.8623, 0.7011], ["B", 0.6218, 0.5662, 0.7918], ["B", 0.9071, 0.0424, 0.5536], ["N", 0.2489, 0.4306, 0.539], ["O", 0.4112, 0.7246, 0.4559], ["N", 0.9793, 0.3185, 0.8985], ["B", 0.5649, 0.2718, 0.7159], ["N", 0.1805, 0.1462, 0.6251], ["N", 0.4672, 0.1983, 0.8439], ["B", 0.1388, 0.2059, 0.454], ["B", 0.7596, 0.1101, 0.9409], ["N", 0.6188, 0.5381, 0.5472], ["O", 0.6539, 0.1422, 0.9562], ["B", 0.0073, 0.9136, 0.6066], ["B", 0.4962, 0.669, 0.4427], ["O", 0.485, 0.2606, 0.9549], ["B", 0.4636, 0.386, 0.9539], ["N", 0.5237, 0.481, 0.7968]]}, "structure_after_r2scan": {"lattice_angstrom": [[11.361, 0.0, 0.0], [0.0, 11.361, 0.0], [0.0, 0.0, 35.48]], "sites_fractional": [["Ge", 0.0111, 0.0097, 0.4105], ["Ge", 0.2874, 0.2671, 0.3896], ["Ge", 0.0024, 0.481, 0.3973], ["Ge", 0.2853, 0.8208, 0.3951], ["Ge", 0.4657, 0.9376, 0.3821], ["Ge", 0.7845, 0.2971, 0.3902], ["Ge", 0.4863, 0.4951, 0.3956], ["Ge", 0.7327, 0.7133, 0.4185], ["Ge", 0.1324, 0.37, 0.3551], ["Ge", 0.3855, 0.1135, 0.3553], ["Ge", 0.1113, 0.8851, 0.3607], ["Ge", 0.3637, 0.6372, 0.3614], ["Ge", 0.6227, 0.3852, 0.3562], ["Ge", 0.8851, 0.1229, 0.3638], ["Ge", 0.6514, 0.8514, 0.3651], ["Ge", 0.873, 0.6286, 0.3661], ["Ge", 0.9994, 0.2483, 0.3194], ["Ge", 0.2425, 0.9987, 0.3188], ["Ge", 0.9966, 0.7476, 0.3219], ["Ge", 0.2503, 0.5067, 0.3194], ["Ge", 0.504, 0.2497, 0.3186], ["Ge", 0.7519, 0.9997, 0.3234], ["Ge", 0.4996, 0.7525, 0.3217], ["Ge", 0.7605, 0.5081, 0.3203], ["Ge", 0.125, 0.125, 0.2802], ["Ge", 0.375, 0.375, 0.2802], ["Ge", 0.125, 0.625, 0.2802], ["Ge", 0.375, 0.875, 0.2802], ["Ge", 0.625, 0.125, 0.2802], ["Ge", 0.875, 0.375, 0.2802], ["Ge", 0.625, 0.625, 0.2802], ["Ge", 0.875, 0.875, 0.2802], ["Ge", 0.0, 0.0, 0.2402], ["Ge", 0.25, 0.25, 0.2402], ["Ge", 0.0, 0.5, 0.2402], ["Ge", 0.25, 0.75, 0.2402], ["Ge", 0.5, 0.0, 0.2402], ["Ge", 0.75, 0.25, 0.2402], ["Ge", 0.5, 0.5, 0.2402], ["Ge", 0.75, 0.75, 0.2402], ["Ge", 0.125, 0.375, 0.2001], ["Ge", 0.375, 0.125, 0.2001], ["Ge", 0.125, 0.875, 0.2001], ["Ge", 0.375, 0.625, 0.2001], ["Ge", 0.625, 0.375, 0.2001], ["Ge", 0.875, 0.125, 0.2001], ["Ge", 0.625, 0.875, 0.2001], ["Ge", 0.875, 0.625, 0.2001], ["Ge", 0.0, 0.25, 0.1601], ["Ge", 0.25, 0.0, 0.1601], ["Ge", 0.0, 0.75, 0.1601], ["Ge", 0.25, 0.5, 0.1601], ["Ge", 0.5, 0.25, 0.1601], ["Ge", 0.75, 0.0, 0.1601], ["Ge", 0.5, 0.75, 0.1601], ["Ge", 0.75, 0.5, 0.1601], ["Ge", 0.125, 0.125, 0.1201], ["Ge", 0.375, 0.375, 0.1201], ["Ge", 0.125, 0.625, 0.1201], ["Ge", 0.375, 0.875, 0.1201], ["Ge", 0.625, 0.125, 0.1201], ["Ge", 0.875, 0.375, 0.1201], ["Ge", 0.625, 0.625, 0.1201], ["Ge", 0.875, 0.875, 0.1201], ["Ge", 0.0034, 0.9968, 0.082], ["Ge", 0.2593, 0.2406, 0.0836], ["Ge", 0.9989, 0.5007, 0.0798], ["Ge", 0.2488, 0.7511, 0.0793], ["Ge", 0.5077, 0.9915, 0.0781], ["Ge", 0.7518, 0.2449, 0.0796], ["Ge", 0.5008, 0.497, 0.0782], ["Ge", 0.7502, 0.7498, 0.0814], ["Ge", 0.1321, 0.3635, 0.0473], ["Ge", 0.3656, 0.1068, 0.0408], ["Ge", 0.1088, 0.8631, 0.0401], ["Ge", 0.3631, 0.6185, 0.0383], ["Ge", 0.636, 0.3716, 0.037], ["Ge", 0.8732, 0.1098, 0.0417], ["Ge", 0.6362, 0.8665, 0.0359], ["Ge", 0.8856, 0.6445, 0.0406], ["Ge", 0.0297, 0.2172, 0.0104], ["Ge", 0.2229, 0.999, 0.0004], ["Ge", 0.9722, 0.7779, 0.9906], ["Ge", 0.2331, 0.4777, 0.9996], ["Ge", 0.4565, 0.2745, 0.0105], ["Ge", 0.8142, 0.9428, 0.0009], ["Ge", 0.5267, 0.7059, 0.0015], ["Ge", 0.7607, 0.5207, 0.9999], ["B", 0.3955, 0.8525, 0.877], ["B", 0.5748, 0.561, 0.9411], ["N", 0.1475, 0.6918, 0.7566], ["B", 0.7225, 0.1642, 0.6715], ["B", 0.8838, 0.9783, 0.4766], ["B", 0.2037, 0.6551, 0.9141], ["B", 0.8336, 0.7501, 0.6371], ["B", 0.1718, 0.7584, 0.7252], ["N", 0.2253, 0.4962, 0.7865], ["O", 0.6131, 0.5638, 0.7458], ["N", 0.0649, 0.3374, 0.8454], ["N", 0.7197, 0.6947, 0.6384], ["N", 0.5219, 0.4474, 0.9295], ["O", 0.6698, 0.2582, 0.5621], ["N", 0.8074, 0.4686, 0.7409], ["N", 0.3519, 0.3903, 0.857], ["N", 0.3986, 0.2171, 0.6993], ["N", 0.4174, 0.0802, 0.6437], ["N", 0.7568, 0.6549, 0.7057], ["B", 0.2297, 0.3798, 0.773], ["O", 0.1587, 0.8868, 0.5541], ["B", 0.1408, 0.9926, 0.6385], ["N", 0.3954, 0.5773, 0.8496], ["N", 0.2706, 0.4601, 0.473], ["B", 0.4513, 0.4612, 0.8358], ["N", 0.7311, 0.6404, 0.5714], ["N", 0.5243, 0.6657, 0.8004], ["O", 0.43, 0.3897, 0.5118], ["B", 0.4506, 0.3703, 0.7617], ["O", 0.1719, 0.0582, 0.9173], ["O", 0.9084, 0.3457, 0.6121], ["B", 0.105, 0.7993, 0.8706], ["B", 0.5409, 0.6297, 0.7185], ["N", 0.621, 0.061, 0.6687], ["N", 0.5886, 0.1493, 0.6045], ["N", 0.924, 0.4006, 0.7935], ["B", 0.2139, 0.8671, 0.6866], ["N", 0.1418, 0.0697, 0.434], ["O", 0.6371, 0.3738, 0.4914], ["O", 0.7734, 0.0662, 0.5722], ["B", 0.0112, 0.3547, 0.7671], ["O", 0.2633, 0.7073, 0.9446], ["B", 0.7434, 0.8981, 0.745], ["N", 0.9633, 0.9615, 0.5713], ["B", 0.5795, 0.956, 0.693], ["B", 0.331, 0.801, 0.9552], ["N", 0.4974, 0.3638, 0.5947], ["O", 0.0669, 0.4773, 0.4933], ["B", 0.1486, 0.4916, 0.4657], ["B", 0.1381, 0.2753, 0.8199], ["O", 0.8551, 0.3983, 0.6767], ["N", 0.6614, 0.9519, 0.8506], ["B", 0.5467, 0.3875, 0.8935], ["B", 0.986, 0.4342, 0.9692], ["O", 0.6581, 0.9098, 0.7166], ["N", 0.1125, 0.8938, 0.8484], ["N", 0.7935, 0.486, 0.5237], ["N", 0.2003, 0.9953, 0.4969], ["B", 0.757, 0.3907, 0.4989], ["N", 0.2979, 0.9209, 0.8876], ["B", 0.9062, 0.2138, 0.9159], ["B", 0.0824, 0.9779, 0.5586], ["B", 0.9154, 0.3148, 0.4514], ["B", 0.5212, 0.7555, 0.925], ["B", 0.2206, 0.3796, 0.5788], ["B", 0.4886, 0.7526, 0.7724], ["B", 0.5696, 0.2667, 0.5872], ["B", 0.1026, 0.2296, 0.6343], ["B", 0.5424, 0.4777, 0.5828], ["O", 0.1894, 0.2583, 0.7072], ["B", 0.1553, 0.1037, 0.5127], ["N", 0.5639, 0.6039, 0.6797], ["B", 0.3006, 0.3745, 0.4441], ["B", 0.1287, 0.1627, 0.585], ["B", 0.3735, 0.9813, 0.6642], ["B", 0.2266, 0.9371, 0.8513], ["N", 0.5647, 0.4392, 0.8573], ["B", 0.5488, 0.4166, 0.5154], ["O", 0.1578, 0.3339, 0.9092], ["N", 0.2677, 0.8722, 0.4443], ["N", 0.2388, 0.5319, 0.904], ["B", 0.3904, 0.3853, 0.6223], ["O", 0.7995, 0.0096, 0.9552], ["B", 0.0624, 0.3289, 0.8859], ["B", 0.3315, 0.8073, 0.4739], ["N", 0.2816, 0.9208, 0.9584], ["N", 0.2881, 0.8022, 0.7114], ["N", 0.0407, 0.9059, 0.6352], ["N", 0.9314, 0.634, 0.5471], ["O", 0.8388, 0.8278, 0.7363], ["B", 0.3147, 0.5048, 0.8715], ["O", 0.9586, 0.3226, 0.9809], ["O", 0.1365, 0.2008, 0.4925], ["B", 0.0742, 0.2939, 0.7007], ["O", 0.8418, 0.3189, 0.4818], ["B", 0.2539, 0.9705, 0.9218], ["B", 0.7075, 0.2607, 0.8915], ["B", 0.3359, 0.2724, 0.8468], ["N", 0.2282, 0.2731, 0.4367], ["B", 0.3223, 0.1104, 0.8285], ["N", 0.4836, 0.7279, 0.7326], ["B", 0.3793, 0.1939, 0.6587], ["O", 0.578, 0.653, 0.9161], ["O", 0.2955, 0.4377, 0.6], ["B", 0.1845, 0.595, 0.7721], ["B", 0.0114, 0.8346, 0.669], ["B", 0.9092, 0.5132, 0.5403], ["N", 0.5761, 0.2558, 0.8964], ["N", 0.1183, 0.2953, 0.5951], ["N", 0.8957, 0.7815, 0.6711], ["N", 0.5633, 0.5662, 0.6111], ["O", 0.8197, 0.1974, 0.6557], ["B", 0.1714, 0.4465, 0.9247], ["N", 0.8765, 0.3928, 0.4187], ["B", 0.8858, 0.408, 0.7135], ["N", 0.1139, 0.4738, 0.9612], ["B", 0.3107, 0.4195, 0.5102], ["B", 0.4403, 0.6792, 0.8318], ["N", 0.3923, 0.7968, 0.8405], ["N", 0.1152, 0.7118, 0.8944], ["B", 0.8505, 0.6908, 0.5718], ["B", 0.9058, 0.31, 0.6521], ["N", 0.4585, 0.912, 0.6877], ["N", 0.0305, 0.2735, 0.6638], ["N", 0.4574, 0.7719, 0.9596], ["B", 0.5112, 0.5436, 0.6481], ["N", 0.3891, 0.3807, 0.4139], ["B", 0.3813, 0.8881, 0.8122], ["N", 0.1231, 0.3098, 0.7809], ["B", 0.8671, 0.3922, 0.8776], ["B", 0.3021, 0.2676, 0.7212], ["N", 0.5393, 0.3302, 0.7372], ["B", 0.5408, 0.0931, 0.6361], ["N", 0.1229, 0.0981, 0.5518], ["B", 0.8088, 0.4491, 0.7816], ["O", 0.1104, 0.5301, 0.4308], ["N", 0.3737, 0.4012, 0.9857], ["N", 0.9934, 0.3528, 0.7273], ["N", 0.6212, 0.1793, 0.6929], ["B", 0.0968, 0.429, 0.5278], ["B", 0.6646, 0.6409, 0.606], ["N", 0.8989, 0.9484, 0.4401], ["N", 0.3121, 0.8106, 0.5113], ["B", 0.2286, 0.8937, 0.5219], ["N", 0.7523, 0.3546, 0.8683], ["N", 0.1236, 0.1163, 0.9816], ["B", 0.2034, 0.9796, 0.4569], ["N", 0.2367, 0.2059, 0.8324], ["N", 0.9969, 0.4239, 0.553], ["N", 0.5127, 0.8448, 0.8962], ["B", 0.837, 0.7539, 0.7059], ["B", 0.6906, 0.1484, 0.5788], ["B", 0.6782, 0.4272, 0.8416], ["B", 0.7309, 0.5603, 0.7307], ["N", 0.5792, 0.5984, 0.4264], ["N", 0.7814, 0.1858, 0.9143], ["O", 0.0069, 0.2442, 0.443], ["N", 0.7293, 0.9518, 0.7798], ["N", 0.2455, 0.9558, 0.6608], ["B", 0.4112, 0.8137, 0.711], ["O", 0.8882, 0.5075, 0.9665], ["O", 0.9149, 0.4828, 0.8567], ["B", 0.6794, 0.652, 0.6736], ["B", 0.5376, 0.1753, 0.9316], ["N", 0.8862, 0.7767, 0.6011], ["B", 0.5956, 0.8926, 0.8733], ["O", 0.3419, 0.2758, 0.6354], ["B", 0.9709, 0.4118, 0.8306], ["O", 0.9857, 0.1362, 0.9296], ["O", 0.4402, 0.8642, 0.7795], ["N", 0.6229, 0.5866, 0.9787], ["N", 0.8613, 0.0054, 0.5115], ["O", 0.4251, 0.4636, 0.6526], ["N", 0.3299, 0.33, 0.7553], ["B", 0.7024, 0.5467, 0.5451], ["N", 0.3053, 0.9879, 0.8208], ["O", 0.4626, 0.1015, 0.9084], ["B", 0.4862, 0.1675, 0.8775], ["B", 0.6993, 0.9505, 0.8144], ["B", 0.0942, 0.1065, 0.9421], ["B", 0.9976, 0.3566, 0.5872], ["N", 0.7037, 0.4799, 0.8049], ["N", 0.1005, 0.821, 0.6965], ["B", 0.583, 0.5404, 0.7875], ["B", 0.863, 0.0144, 0.5511], ["N", 0.2164, 0.4004, 0.5382], ["O", 0.4299, 0.7366, 0.4587], ["N", 0.9437, 0.325, 0.9013], ["B", 0.5194, 0.2384, 0.7113], ["N", 0.1348, 0.1129, 0.6224], ["N", 0.4274, 0.1777, 0.8429], ["B", 0.1282, 0.1978, 0.4525], ["B", 0.7338, 0.0994, 0.9411], ["N", 0.586, 0.4954, 0.545], ["O", 0.621, 0.1138, 0.953], ["B", 0.9641, 0.88, 0.6026], ["B", 0.5029, 0.6665, 0.4451], ["O", 0.4696, 0.2535, 0.9566], ["B", 0.4503, 0.3785, 0.9545], ["N", 0.4815, 0.4534, 0.7926]]}, "definitions": "The barrier for holes is the channel's valence edge less the insulator's, and that for electrons is the insulator's conduction edge less the channel's. By our own rule, the glass's valence edge passes over one filled level for every 20 anions, which in oxides usually puts it 0.2 to 0.7 eV under the highest, and with nitrogen can put it further. Its conduction edge passes over up to as many empty levels that are spread over fewer than ten atoms.", "notes_on_the_results": {"why_null": "Most of this design's stacks have no gap, so charge can cross their interfaces and pin the line-up. The mean barriers are left null, as are those of each stack with no gap."}, "run_times": ["r²SCAN and HSE06 on the channel's crystal in our DFT code (8 atoms): 44 s on 16 vCPUs (Intel Xeon).", "melt, quench and vibrations of the glass with PET-MAD, 6 runs (150 atoms): 3,141 to 7,347 s each on 4 vCPUs (AMD EPYC).", "r²SCAN relaxation of the glass in our DFT code, 6 runs (150 atoms): 185 to 853 s each on 16 vCPUs (AMD EPYC, Intel Xeon).", "levels of the glass in our DFT code, once with HSE06 and twice with dielectric-dependent PBE0, 6 runs (150 atoms): 237 to 1,122 s each on 16 vCPUs (AMD EPYC, Intel Xeon).", "melt and quench of the insulator on the channel with PET-MAD, 10 runs (288 atoms): 902 to 2,020 s each on 16 vCPUs (AMD EPYC, Intel Xeon).", "r²SCAN relaxation of the stack in our DFT code, 10 runs (288 atoms): 310 to 717 s each on 16 vCPUs (AMD EPYC, Intel Xeon)."]}